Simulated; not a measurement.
{"formula": "HfTi2Pt4Sb4", "space_group": "I-42m", "property": "surface energy and band edges", "of": {"face": "(1 0 1)", "terminations": ["Sb, with Pt at 0.73 Å beneath it as cut", "Pt, with Sb at 0.58 Å beneath it as cut"]}, "method": {"name": "r²SCAN on a slab, with HSE06 for the band edges that are marked so", "program": "dft", "known_error": "In our tests on ten faces, ionisation energies were on average 0.4 eV off in HSE06 and 0.8 in r²SCAN, and up to 1.1 and 1.7 too low (MgO), and seven faces' affinities 0.3 and 0.4 eV off on average, and up to 0.9 and 1.2; the surface energy is untested."}, "notes": ["The band edges given are the crystal's own.", "The surface stress is rough: in our test on one face of a metal, it went from 0.8 to 1.9 N/m with the mesh and the thickness.", "The cut breaks 9.3 Pt–Sb (2.64 to 2.76 Å), 6.9 Ti–Sb (3.07 to 3.14 Å), 4.6 Ti–Pt (2.64 Å) and 2.3 Hf–Sb (3.13 Å) bonds per nm², for the two new faces together.", "The slab's two sides differ, so its energy and stress are their means, and any pair of numbers is in the order of the terminations.", "The slab is bare and stoichiometric. A learned potential (PET-OMat) chose its cut and starting positions, from which r²SCAN relaxed it, with its middle held. A reconstruction may have been missed.", "The remaining notes are on the crystal's structure and ground state.", "With spin–orbit coupling a gap in r²SCAN is usually too narrow, so it needn't be nearer the real one than the gap without."], "caution": "Some of these results are doubtful; see the notes after them.", "structure": {"cell": {"a": 6.268, "c": 12.271}, "sites": [["Hf", "2a", 0, 0, 0], ["Ti", "4d", 0, 0.5, 0.25], ["Pt", "8i", 0.2362, 0.2362, 0.1336], ["Sb", "4c", 0, 0.5, 0], ["Sb", "4e", 0, 0, 0.2663]], "relaxed_in": "r²SCAN", "starting_structure": "a calculated one from the Open Quantum Materials Database", "slab": {"atoms": 33, "thickness_A": 16.7, "surface_cell": {"a": 6.27, "b": 7.57, "gamma": 114.5}}}, "values": {"mean_surface_energy_J_per_m2": 1.4, "ionisation_energy_eV": [5.04, 4.79], "electron_affinity_eV": [4.01, 3.76], "ionisation_energy_hse06_eV": [5.14, 4.96], "electron_affinity_hse06_eV": [3.6, 3.42], "work_function_eV": [4.64, 4.39], "mean_tensile_surface_stress_averaged_over_directions_N_per_m": 1.2, "outer_atoms_move_out_from_slab_middle_A": [{"Sb": -0.16}, {"Pt": -0.18}]}, "ground_state": {"method": "r²SCAN", "program": "dft", "energy_above_hull_meV_per_atom": 8, "magnetic_order": "none"}, "notes_on_the_results": {"notes": ["The slab has no gap, because its faces have states of their own or charge passes between them. Moments or a larger reconstruction could open a gap and lower the energy.", "HSE06 was run on a mesh that is coarse for a slab with no gap, so its band edges are less sure.", "The values leave out spin–orbit coupling, which takes the crystal's gap from 1.03 to 0.90 eV, and can move both band edges.", "Another cut of this face gives 1.39 J/m², as the mean of its two sides.", "Another cut of this face gives 1.41 J/m².", "The remaining notes are on the crystal's structure and ground state.", "Without spin–orbit coupling, a narrow gap in r²SCAN of a compound of Sb, Te, Hg or Tl can be too wide as well as too narrow."]}, "run_times": {"this_property": ["The learned potential PET-OMat, first guess at the structure, which DFT may not use (11 atoms): 13 s on 4 vCPUs (AMD EPYC).", "The learned potential PET-OMat, screening and relaxations of candidate slabs, 4 runs (at most 128 atoms): from 38 s (1 face) to 3.4 min (12 faces) on 16 vCPUs, summing to 7.1 min.", "r²SCAN single point, 29 runs: from 16 s (44 atoms, 8 k-points, cell with vacuum) to 6.7 min (66 atoms, 45 k-points, cell with vacuum) on 16 vCPUs, summing to 48 min.", "r²SCAN single point, 8 runs: from 20 s (11 atoms, 4×4×4 k-mesh) to 6.8 min (33 atoms, 16 k-points, cell with vacuum) on 4 vCPUs (Intel Xeon), summing to 15 min.", "r²SCAN relaxation in a fixed cell, 16 runs (cell with vacuum): from 21 s (33 atoms, 9 k-points, 6 steps) to 5.2 min (66 atoms, 18 k-points, 5 steps) on 16 vCPUs, summing to 27 min.", "HSE06 single point with band energies (11 atoms, 75 k-points, bands at 3 k-points): 61 s on 16 vCPUs (Intel Xeon).", "r²SCAN single point with band energies, 2 runs (11 atoms, bands at 1 k-point): 16 s (32 k-points) and 23 s (75 k-points) on 4 vCPUs (Intel Xeon).", "r²SCAN single point with band energies, 3 runs (66 atoms, cell with vacuum): from 5.0 min (12 k-points, bands at 17 k-points) to 9.7 min (45 k-points, bands at 17 k-points) on 16 vCPUs (Intel Xeon), summing to 22 min.", "HSE06 single point, 6 runs (cell with vacuum): from 63 s (22 atoms, 12 k-points) to 8.2 min (44 atoms, 6 k-points) on 16 vCPUs, summing to 21 min.", "Together these used 34 vCPU-hours.", "These runs were for 7 cuts of its faces together."]}}